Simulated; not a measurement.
{"formula": "FePtCu", "space_group": "P2_1/m", "property": "electric field gradients and quadrupole couplings", "method": {"name": "r²SCAN", "program": "dft", "known_error": "These runs use the DFT code's usual PAW data, as the ground state did."}, "notes": ["The gradients are for atoms at rest. Vzz is the tensor's principal value of largest size. A coupling is the size of eQVzz/h, for the isotope's tabulated quadrupole moment Q (Stone, IAEA, INDC(NDS)-0833, 2021).", "Spin–orbit coupling is left out, which can move the gradients at and beside Pt. In our tests it moved some heavy elements' by next to nothing, and Bi's in Bi₂Se₃ by over half.", "We haven't compared a gradient at Pt with measurement, so the known error doesn't cover it.", "The gradients are those of the magnetic state, whose order, uneven filling of the orbitals or slight distortion can give a site a gradient or an asymmetry that the structure's symmetry forbids. Where it makes a site's atoms differ, the largest is given. An NQR line leaves out the hyperfine field of that order, which would split it.", "The remaining notes are on the crystal's structure and ground state.", "r²SCAN puts the magnetic metals Cr, Fe and Co too low in energy beside many of their compounds, so one that has been made can seem unstable, most of all where that element is among its competing phases.", "r²SCAN can give a metal moments that are too large, or that the real one lacks, and can choose the wrong order."], "caution": "Some of these results are doubtful; see the notes after them.", "values": {"sites": {"Fe": {"Vzz_1e21_V_per_m2": 3.1, "asymmetry": 0.12}, "Pt": {"Vzz_1e21_V_per_m2": 3.81, "asymmetry": 0.58, "Vzz_axis": "at 79° to its shortest bond (to Fe)"}, "Cu": {"Vzz_1e21_V_per_m2": -1.15, "asymmetry": 0.09, "isotope": "63Cu", "quadrupole_coupling_size_MHz": 6.12, "highest_NQR_line_MHz": 3.07}}}, "structure": {"cell": {"a": 4.546, "b": 4.373, "c": 4.56, "beta": 119.23}, "sites": [["Fe", "2e", 0.1897, 0.25, 0.0218], ["Pt", "2e", 0.5135, 0.25, 0.6889], ["Cu", "2e", 0.8527, 0.25, 0.3514]], "relaxed_in": "r²SCAN", "starting_structure": "a calculated one from the Alexandria database"}, "ground_state": {"method": "r²SCAN", "program": "dft", "energy_above_hull_meV_per_atom": 57, "magnetic_order": "ferromagnetic"}, "notes_on_the_results": {"notes": ["By Löwdin's projections in the DFT code, Pt's d orbitals hold 9.12 electrons, and dxy + dx²−y² − (dxz + dyz)/2 − dz² is −0.03, with z along the axis of Vzz. These counts move charge from anions to cations, so they compare only between sites with like neighbours, and to about 0.03 electron. A positive imbalance makes Vzz more positive, but uneven p orbitals, which aren't counted, often outweigh it.", "The gradient at Pt is what is left of large parts that cancel.", "At Fe and Cu, a coarser mesh of k-points may change the gradient by up to a quarter, or by 0.04 × 10²¹ V/m² where it is small."]}, "run_times": {"this_property": ["r²SCAN single point with electric field gradients (6 atoms, 5,184 k-points, spin-polarised): 3.1 min on 16 vCPUs (Intel Xeon).", "r²SCAN single point with electric field gradients on a coarser k-mesh as a check (6 atoms, 2,304 k-points, spin-polarised): 86 s on 16 vCPUs (Intel Xeon).", "r²SCAN single point (6 atoms, 1,152 k-points, spin-polarised): 26 s on 16 vCPUs (AMD EPYC).", "Together these used 79 vCPU-minutes."]}}